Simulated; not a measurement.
{"formula": "HfSnO4", "space_group": "I4_1/a", "property": "relaxed structure and formation energy", "method": {"name": "r²SCAN", "program": "dft", "known_error": "On oxides and halides in our tests, it missed measured formation enthalpies by 0.07 eV per atom and volumes by 1% on average. Its competing phases and elements may have used any of our builds. Put on one zero, their energies agreed within 0.13 meV per atom in nine of ten, but about one magnetic run in fifty ended in another state."}, "notes": ["A learned potential took the relaxation's first steps, and DFT finished it. No distortion of lower symmetry was looked for, except any that an order of spins or orbitals brings, so the crystal may be unstable against one.", "The values with spin–orbit coupling rest on a further run, with no atom moved. All the others leave it out.", "The hull is built from a list of measured and predicted phases of these elements, in the same method. Most of those were relaxed by a learned potential and then loosely by DFT, which in a few left the potential's cell as it was.", "In our tests the cohesive energies of 22 transition metals missed by 0.4 eV per atom on average, and a compound carries its elements' errors in proportion.", "The formation energy is relative to hcp Hf, grey Sn and O₂ molecules.", "The gap in r²SCAN is typically 20 to 30% too narrow, by our tests."], "caution": "Some of these results are doubtful; see the notes after them.", "structure": {"origin_choice": 2, "cell": {"a": 5.071, "c": 10.563}, "sites": [["Hf", "4a", 0, 0.25, 0.125], ["Sn", "4b", 0, 0.25, 0.625], ["O", "16f", 0.2072, 0.02, 0.2832]], "relaxed_in": "r²SCAN", "before_relaxation": {"source": "a calculated one from the Open Quantum Materials Database", "space_group": "I4_1/a", "origin_choice": 2, "cell": {"a": 5.064, "c": 10.498}, "sites": [["Hf", "4a", 0, 0.25, 0.125], ["Sn", "4b", 0, 0.25, 0.625], ["O", "16f", 0.2106, 0.0193, 0.2805]]}}, "values": {"formation_energy_eV_per_atom": -2.748, "energy_above_hull_meV_per_atom": 88, "cohesive_energy_eV_per_atom": 6.25, "band_gap_eV": 3.83, "gap_is_direct": true, "least_direct_gap_eV": 3.83, "density_g_per_cm3": 8.83, "volume_Å3_per_atom": 11.32, "magnetic_order": "none", "formation_energy_with_spin_orbit_eV_per_atom": -2.741, "band_gap_with_spin_orbit_eV": 3.83, "least_direct_gap_with_spin_orbit_eV": 3.83, "dimensions_of_bonding": 3, "is_polar": false, "nearest_neighbours_Å": {"Sn–O": 1.98, "Hf–O": 2.12}, "neighbours": {"Hf": "8 O (4 at 2.12 and 4 at 2.29 Å)", "Sn": "8 O (4 at 1.98 and 4 at 2.62 Å) [SnO₄ tetrahedron, angles 104 to 121°]", "O": "2 Sn at 1.98 and 2.62 Å and 2 Hf at 2.12 and 2.29 Å"}, "shortest_distances_of_other_pairs_Å": {"Hf–Sn": 3.59, "Hf–Hf": 3.66, "Sn–Sn": 3.66}, "lowest_mixture_of_other_formulas": [{"formula": "HfO2", "space_group": "P2_1/c", "share_of_atoms": 0.5, "formation_energy_eV_per_atom": -3.802, "structure_is_from": "the Materials Project"}, {"formula": "SnO2", "space_group": "P4_2/mnm", "share_of_atoms": 0.5, "formation_energy_eV_per_atom": -1.869, "structure_is_from": "the Materials Project"}], "energy_above_that_mixture_meV_per_atom": 88}, "notes_on_the_results": {"notes": ["In a separate calculation of its elastic constants at 0 K, a strain lowered the structure's energy, so it came out mechanically unstable. These values are for it undistorted.", "Through its 8 O, Hf shares edges with 4 Hf and 8 Sn. Through its 8 O, Sn shares edges with 8 Hf and 4 Sn.", "Another structure of this formula, one from Alexandria in space group I4_1md, lies 38 meV per atom below the crystal. That structure has a formation energy of −2.786 eV per atom and 12.4 Å³ per atom, and is listed with 12 atoms in its primitive cell. On its own mesh of k-points, that structure's gap is 3.0 eV in r²SCAN.", "The relaxed crystal is itself among the listed phases, one built by analogy with a form of HfGeO₄.", "No moments survive from a start with parallel spins.", "The band gap is direct, at Γ. The valence bands are as high at the zone-boundary point k = (0, 0, 1), to within 0.01 eV. Here k is in the reciprocal axes of the conventional cell."]}, "run_times": {"relaxation_and_ground_state": ["The learned potential PET-MAD, first guess at the structure, which DFT may not use (12 atoms): 11 s on 4 vCPUs (AMD EPYC).", "r²SCAN single point, 3 runs (12 atoms): from 6 s (4×4×4 k-mesh) to 11 s (288 k-points) on 4 vCPUs (AMD EPYC), summing to 24 s.", "r²SCAN relaxation (12 atoms, 75 k-points, 5 steps): 9 s on 4 vCPUs (AMD EPYC).", "r²SCAN single point with band energies, 2 runs (12 atoms, 75 k-points): 6 s (bands at 6 k-points) and 11 s (bands at 80 k-points) on 4 vCPUs (AMD EPYC).", "r²SCAN+SOC single point with band energies (12 atoms, 4×4×4 k-mesh, bands at 8 k-points): 7 s on 16 vCPUs (AMD EPYC).", "Together these used 5.9 vCPU-minutes."]}}